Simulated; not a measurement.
{"title": "Selective deposition: the packing of a layer of Et₂S [diethyl sulfide] on bare Ru(0001)", "series": [{"series": "Selective deposition: a layer of Et₂S [diethyl sulfide] on each surface", "what_changes": "the surface"}, {"series": "Selective deposition: a layer of each inhibitor on bare Ru(0001)", "what_changes": "the inhibitor"}], "layer": "a layer of C₂H₅S and C₂H₅ from Et₂S, held by S–Ru bonds", "equation": "Et₂S → C₂H₅S* + C₂H₅*", "notation": "A star marks what is bound to the surface. The bonds to the face that are named or listed are only those of each molecule's largest fragment.", "method": {"slab": "The slab was cut from the bulk crystal, with 4 atomic layers. The lowest 2 are held at the bulk's places. Its pattern was then repeated in a wider cell. For this record DFT relaxed all but the 50 held atoms of the slab's 100 (Ru₁₀₀), in a periodic cell of 13.49 by 13.49 Å at 120° (1.57 nm²) that is 25 Å high.", "dft": "Plane-wave PAW DFT, with a cutoff of 510 eV (around which the plane waves fade out), a 2×2 mesh of k-points shifted from Γ by 0.5 and 0.5 of a step, Gaussian smearing of 0.2 eV and a dipole correction. Each gas is one molecule in a box, at the same cutoff. Structures were converged on r²SCAN+rVV10's own forces, nearly always to 0.04 eV/Å, and to 0.1 unless a doubt says otherwise, by our optimiser, in which a learned potential only chooses the next point. Each energy is then a single point with a search for lower electronic states, magnetic ones included. The values in optB88-vdW, rev-vdW-DF2 and RPBE are such single points on r²SCAN+rVV10's structures, and not those methods' own minima or saddles. RPBE has no dispersion term, so can put a state that dispersion binds, as it does a large adsorbed molecule, far too high.", "form": "Its form is the product of a first reaction on the clean face: scission of its C–S bond. Our rule on r²SCAN+rVV10's rates picked it as the likeliest to last, of the forms that were calculated.", "search": "Molecules were added one at a time, from 501 starts in all, which the potential PET-MAD (PET-MAD-S 1.6, learned from r²SCAN without spin), with D3(BJ) added, relaxed and ranked. The molecules could change their sites, and evenly spaced starts were tried too. The best were also annealed from 450 K with a second learned potential. At each listed coverage DFT took a few steps from the best few of each search, and relaxed the lowest. A lower packing may exist."}, "known_errors": ["This method's transition states missed our check against measurements: r²SCAN+rVV10 put 18 of 19, mostly of small molecules on silicon and metals, lower against the gas than experiments do, and was off by 0.38 eV on average (76% of their mean size, or 3.7 decades in a rate at 250 °C), and rev-vdW-DF2 by 0.30 eV (59%). A second check judged r²SCAN+rVV10's mean errors by pass marks that we fixed beforehand. Its measurements are mostly of small molecules, and its desorptions mostly of weakly bound ones, near 200 K. The 55 free-energy barriers to desorption from metals were 22% off, mostly too high, which passes, but is no better than guessing one value for all (rev-vdW-DF2 was 30% off, mostly too low, and misses). Without Au and Ag r²SCAN+rVV10's error is 32%, which would miss. The 31 on bare oxides and graphite were 18% off, which passes (rev-vdW-DF2 was 29% off, and misses). The 20 prefactors of desorption were 1.5 decades off, mostly too high, which only just passes, but is no better than guessing one value for all. The 16 free-energy barriers to a first reaction on metals were 26% off, mostly too low, which misses (rev-vdW-DF2 was 26% off, mostly too low, and misses). The 14 free-energy barriers to a layer's decomposition on metals were 51% off, mostly too high, which misses, and is no better than guessing one value for all (rev-vdW-DF2 was 50% off, and misses). The worst was four times too high, in a perfect layer that left its fragments no free site, and 3 more layers gave no value. The 10 chances that a precursor reacts at a collision were 4.2 decades off, too high in 8, which misses, and is no better than guessing one value for all (rev-vdW-DF2 was 4.0 decades off, too high in 8, and misses). About half of those references are our estimates from the dose that saturates a face, whereas the calculation is for its best site. The 12 chances that H₂ or CH₄ reacts at a collision with a metal were 1.6 decades off, too high in 12, which passes (rev-vdW-DF2 was 1.0 decades off, too high in 10, and passes). The 43 full layers' densities were 27% off, which misses. On metals the outcome was right for 42 of 43 molecules that react on heating, and 18 of 27 that leave whole, which misses. Another 5 of its slowest cases hadn't ended. No rate was checked for a precursor of Mo, Ru or Hf, on a native oxide, or for any precursor on a layer.", "Of 30 random early layers that were searched again, twice as hard and from another seed, 28 (nine on conductors) were compared in r²SCAN+rVV10, as the other two had since been given another form. The full layer's count changed in 10 (36%), by one molecule in seven and by two in three, so its density is rough. At the same coverage the mean energy of adding moved by 0.05 eV on average (4% of its mean size), either way. The first molecule's moved by over 0.1 eV in five, and by 0.69 eV (32%) at most.", "Every molecule takes one form, that of the first on the clean face, and counts only if it lies about as close to the face as that. Later reactions, such as further bonds to the face or cross-links, are left out, as are the barriers to adding each molecule. The cell holds a whole number of molecules, so the density comes in steps of 0.63 per nm². A real layer has disorder and gaps that so small a cell can't show.", "Energies are electronic ones, extrapolated to no smearing, with no zero-point, thermal or entropy terms and no spin–orbit coupling. They hold for this slab and coverage, and the slab's size wasn't varied for this case.", "These are calculated steps on ideal slabs, and no forecast of whether or where a film grows, even where the methods agree. A rule that we built on such steps called 22 of 50 published cases of selective deposition rightly (44%), where always saying “no selectivity” gets 25."], "doubts": ["Some of these results are doubtful; see the notes after them."], "coverages": {"about": "An energy of adding is the equation's, for each molecule that was added since the row before, and is negative where that is favourable. Heights are those of each molecule's top atom above the clean face's four highest heavy atoms. The hidden share and the widest opening (a circle's diameter) are of the molecules' van der Waals spheres, seen from straight above. The spacing is the mean distance to the nearest molecule's foot. Charges are Bader's, for each molecule's largest fragment. All but the energies are r²SCAN+rVV10's.", "in_order": [{"molecules": 0, "per_nm2": 0.0, "dipole_e_Å": 0.04, "work_function_eV": 5.14}, {"molecules": 1, "per_nm2": 0.6, "energy_of_adding_eV": {"r²SCAN+rVV10": -3.37, "rev-vdW-DF2": -2.95, "optB88-vdW": -2.78, "RPBE": -1.52}, "bonds_to_the_face": {"S–Ru": {"for_each_molecule": 3.0, "mean_Å": 2.29}}, "heights_Å": [4.9], "spacing_Å": 13.5, "hidden_share": 0.23, "widest_opening_Å": 9.1, "charge_e": -0.26, "dipole_e_Å": 0.81, "work_function_eV": 4.25}, {"molecules": 2, "per_nm2": 1.3, "bonds_to_the_face": {"S–Ru": {"for_each_molecule": 3.0, "mean_Å": 2.29}}, "heights_Å": [4.8, 4.9], "spacing_Å": 7.1, "hidden_share": 0.46, "widest_opening_Å": 5.3, "charge_e": -0.3, "dipole_e_Å": 1.34, "work_function_eV": 3.63}, {"molecules": 3, "per_nm2": 1.9, "bonds_to_the_face": {"S–Ru": {"for_each_molecule": 3.0, "mean_Å": 2.3}}, "heights_Å": [4.8, 4.8, 4.9], "spacing_Å": 4.7, "hidden_share": 0.69, "widest_opening_Å": 3.7, "charge_e": -0.34, "dipole_e_Å": 1.7, "work_function_eV": 3.19}, {"molecules": 4, "per_nm2": 2.5, "is": "the full layer", "bonds_to_the_face": {"S–Ru": {"for_each_molecule": 3.0, "mean_Å": 2.31}}, "heights_Å": [4.6, 5.0, 5.2, 5.3], "spacing_Å": 4.7, "hidden_share": 0.87, "widest_opening_Å": 1.4, "charge_e": -0.36, "dipole_e_Å": 1.89, "work_function_eV": 2.96}, {"molecules": 5, "per_nm2": 3.2, "is": "one more than the full layer", "bonds_to_the_face": {"S–Ru": {"for_each_molecule": 2.8, "mean_Å": 2.34}}, "heights_Å": [5.0, 5.1, 5.4, 5.4, 5.5], "spacing_Å": 4.1, "hidden_share": 0.99, "widest_opening_Å": 0.6, "charge_e": -0.34, "dipole_e_Å": 1.78, "work_function_eV": 3.08}]}, "full_layer": {"criterion": "By our own criterion the layer is full once further molecules would each gain over 1.7 eV less than the first, on average. That includes 0.2 eV, as its first molecule lies deeper than in the separate calculation on the clean face. The rest is, roughly and within bounds of our own, how much more weakly a molecule could bind and still be taken up and stay at 200 °C.", "molecules": 4, "per_nm2": 2.5, "count_by_each_method_among_the_listed_coverages": {"r²SCAN+rVV10": 4, "rev-vdW-DF2": 4, "optB88-vdW": 5, "RPBE": 4}}, "values": [{"quantity": "the energy of adding the first molecule", "eV": {"r²SCAN+rVV10": -3.37, "rev-vdW-DF2": -2.95, "optB88-vdW": -2.78, "RPBE": -1.52}, "agreement": "The slab's 3 methods with dispersion agree on the sign, and span 0.59 eV, or 18% of r²SCAN+rVV10's value. RPBE, without dispersion, has the same sign as r²SCAN+rVV10."}, {"quantity": "the mean energy of adding a molecule, up to the full layer", "eV": {"r²SCAN+rVV10": -3.01, "rev-vdW-DF2": -2.6, "optB88-vdW": -2.48, "RPBE": -0.94}, "agreement": "The slab's 3 methods with dispersion agree on the sign, and span 0.53 eV, or 18% of r²SCAN+rVV10's value. RPBE, without dispersion, has the same sign as r²SCAN+rVV10."}], "notes": ["On a 3×3 mesh of k-points, r²SCAN+rVV10 moves the first molecule's energy by +0.05 eV (1%).", "On a 3×3 mesh of k-points, r²SCAN+rVV10 moves the full layer's mean energy by +0.02 eV (1%)."], "structure": {"about": "The full layer as r²SCAN+rVV10 relaxed it, in Å, without the hydrogens on carbon. The vacuum lies along +z.", "cell_in_the_plane": [[13.49, 0.0], [-6.74, 11.68]], "molecules": ["C 4.18 9.70 16.60; C 4.50 8.43 15.85; S 4.10 8.54 14.04; C 9.05 0.05 14.36; C 8.63 1.06 15.42", "C -1.17 6.95 16.41; C 0.11 6.40 15.83; S -0.01 6.24 14.00; C 8.24 4.69 14.07; C 9.11 5.03 15.29", "C 1.28 2.46 16.26; C -0.02 1.83 15.83; S -0.04 1.57 14.00; C 5.39 -0.15 14.06; C 5.46 -1.01 15.32", "C 7.92 10.07 15.90; C 8.77 8.82 15.79; S 9.34 8.60 14.04; C 4.06 4.03 14.04; C 4.04 4.88 15.31"], "atoms_of_the_face_that_they_are_bonded_to": "Ru 12.10 0.76 12.32; Ru 9.41 0.75 12.36; Ru 6.72 0.78 12.28; Ru 4.04 0.74 12.29; Ru 1.36 0.77 12.34; Ru 8.10 3.12 12.30; Ru 5.37 3.14 12.30; Ru 2.72 3.14 12.30; Ru -0.01 3.11 12.30; Ru 9.39 5.37 12.33; Ru 6.77 5.46 12.29; Ru 4.04 5.38 12.33; Ru 1.34 5.45 12.33; Ru -1.40 5.42 12.34; Ru 8.07 7.78 12.32; Ru 5.41 7.76 12.32; Ru 2.70 7.77 12.33; Ru -0.02 7.83 12.35; Ru -2.71 7.79 12.32; Ru 4.07 10.12 12.31; Ru -1.32 10.19 12.34; Ru -4.06 10.13 12.32"}, "notes_on_the_results": {"doubts": ["By r²SCAN+rVV10 at 250 °C a lone molecule is about 10^4 times likelier to begin with another reaction (scission of one of its C–H bonds). So this form may be reached only by further steps, which weren't calculated."]}, "run_times": ["search for a layer's packing with the learned potential PET-MAD and D3(BJ), 7 runs (115 to 205 atoms): 453 to 1,378 s each on 32 vCPUs (AMD EPYC).", "r²SCAN+rVV10 relaxation, with the learned potential PET-MAD choosing the steps, 3 runs (100 to 145 atoms): 84 to 812 s each on 16 vCPUs (AMD EPYC, Intel Xeon).", "r²SCAN+rVV10 single point, with a search for lower electronic states, 9 runs (100 to 190 atoms): 1,026 to 4,661 s each on 16 vCPUs (AMD EPYC, Intel Xeon).", "anneals by molecular dynamics, and relaxations with a learned potential, and not DFT, 6 runs (115 to 190 atoms): 144 to 192 s each on one shared H100.", "r²SCAN+rVV10 start of a relaxation, with the learned potential PET-MAD choosing the steps, 30 runs (115 to 190 atoms): 124 to 1,586 s each on 16 vCPUs (AMD EPYC, Intel Xeon).", "r²SCAN+rVV10 relaxation of a molecule in the DFT code, with the learned potential PET-MAD choosing the steps (15 atoms): 83 s on 8 vCPUs (Intel Xeon).", "r²SCAN+rVV10 single point of a molecule in the DFT code, with a search for lower electronic states (15 atoms): 63 s on 8 vCPUs (Intel Xeon).", "search for a layer's weakest molecule with the learned potential PET-MAD and D3(BJ) (160 atoms): 57 s on 16 vCPUs (Intel Xeon).", "rev-vdW-DF2 single point, with a search for lower electronic states, 7 runs (100 to 175 atoms): 384 to 2,037 s each on 16 vCPUs (AMD EPYC, Intel Xeon).", "optB88-vdW single point, with a search for lower electronic states, 7 runs (100 to 175 atoms): 568 to 2,156 s each on 16 vCPUs (AMD EPYC, Intel Xeon).", "RPBE single point, with a search for lower electronic states, 7 runs (100 to 175 atoms): 387 to 1,864 s each on 16 vCPUs (AMD EPYC, Intel Xeon).", "rev-vdW-DF2 single point of a molecule in the DFT code, with a search for lower electronic states (15 atoms): 48 s on 8 vCPUs (Intel Xeon).", "optB88-vdW single point of a molecule in the DFT code, with a search for lower electronic states (15 atoms): 49 s on 8 vCPUs (Intel Xeon).", "RPBE single point of a molecule in the DFT code, with a search for lower electronic states (15 atoms): 26 s on 8 vCPUs (Intel Xeon).", "r²SCAN+rVV10 single point, with a search for lower electronic states, 3 runs (100 to 160 atoms): 806 to 2,325 s each on 32 vCPUs (AMD EPYC, Intel Xeon)."]}